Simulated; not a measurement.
{"formula": "C32H18F4", "space_group": "P-1", "property": "relaxed structure and formation energy", "method": {"name": "r²SCAN+rVV10", "program": "dft", "known_error": "On molecular and organic crystals with hydrogen in our tests, none with a Hubbard U, it put 14 formation energies 0.1 eV per atom below their measured enthalpies, and made volumes 5% too small, on average. Its competing phases and elements may have used any of our builds. Put on one zero, their energies agreed within 0.13 meV per atom in nine of ten, but about one magnetic run in fifty ended in another state."}, "notes": ["A learned potential took the relaxation's first steps, and DFT finished it. No distortion of lower symmetry was looked for, except any that an order of spins or orbitals brings, so the crystal may be unstable against one.", "The hull is built from a list of measured and predicted phases of these elements, in the same method. Most of those were relaxed by a learned potential and then loosely by DFT, which in a few left the potential's cell as it was.", "The formation energy leaves out zero-point energy, which matters with so much hydrogen.", "The cohesive energy is relative to free atoms, and not to free molecules.", "An organic compound can lie far above the hull and still keep, since its bonds change only over high barriers.", "The groups are judged by their atoms' distances, and leave out bonds to metals.", "A label such as C1 counts that element's sites, in the structure's order.", "The formation energy is relative to graphite, H₂ molecules and F₂ molecules.", "Our list of phases has no other structure of this formula, so none was compared.", "In a crystal of molecules, the gap in r²SCAN+rVV10 was typically 35 to 45% narrower than by G₀W₀ in our tests."], "values": {"formation_energy_eV_per_atom": -0.139, "energy_above_hull_meV_per_atom": 193, "cohesive_energy_eV_per_atom": 5.55, "band_gap_eV": 2.03, "gap_is_direct": false, "least_direct_gap_eV": 2.14, "density_g_per_cm3": 1.54, "volume_Å3_per_atom": 9.53, "magnetic_order": "none", "covalent_groups_of_non_metals_per_formula_unit": {"C32H18F4": 1}, "dimensions_of_bonding": 0, "is_polar": false, "nearest_neighbours_Å": {"C–H": 1.08, "C–F": 1.37, "C–C": 1.38}, "neighbours": {"C1, C2, C4, C5, C6, C10, C12, C13 and C15": "1 H at 1.08 Å and 2 C at 1.38 to 1.41 Å (C–C–C 116 to 122°)", "C3, C7, C8, C9, C11 and C16": "3 C at 1.38 to 1.51 Å", "C14": "2 F at 1.37 and 1.39 Å and 2 C at 1.51 Å", "H1, H2, H3, H4, H5, H6, H7, H8 and H9": "1 C at 1.08 Å", "F1 and F2": "1 C at 1.37 to 1.39 Å"}, "lowest_mixture_of_other_formulas": [{"formula": "C", "share_of_atoms": 0.528}, {"formula": "CH4", "space_group": "I-43m", "share_of_atoms": 0.324, "formation_energy_eV_per_atom": -0.258, "structure_is_from": "the Materials Project"}, {"formula": "HF", "space_group": "Cmc2_1", "share_of_atoms": 0.148, "formation_energy_eV_per_atom": -1.678, "structure_is_from": "our own calculations"}], "energy_above_that_mixture_meV_per_atom": 193}, "structure": {"cell": {"a": 5.742, "b": 9.026, "c": 10.723, "alpha": 104.22, "beta": 100.84, "gamma": 99.96}, "sites": [["C", "2i", 0.003, 0.3501, 0.1164], ["C", "2i", 0.0047, 0.2537, 0.4854], ["C", "2i", 0.0443, 0.5859, 0.3056], ["C", "2i", 0.0886, 0.2241, 0.0535], ["C", "2i", 0.1046, 0.6386, 0.4445], ["C", "2i", 0.1197, 0.347, 0.765], ["C", "2i", 0.1418, 0.4571, 0.2365], ["C", "2i", 0.1739, 0.1938, 0.5563], ["C", "2i", 0.2225, 0.2375, 0.6951], ["C", "2i", 0.3155, 0.203, 0.1086], ["C", "2i", 0.3299, 0.0902, 0.5121], ["C", "2i", 0.3533, 0.0219, 0.385], ["C", "2i", 0.3696, 0.4341, 0.2911], ["C", "2i", 0.4019, 0.1496, 0.7457], ["C", "2i", 0.4554, 0.3088, 0.2276], ["C", "2i", 0.4746, 0.0672, 0.6236], ["H", "2i", 0.0225, 0.8577, 0.039], ["H", "2i", 0.0381, 0.78, 0.6221], ["H", "2i", 0.1759, 0.6368, 0.9268], ["H", "2i", 0.1642, 0.3813, 0.8725], ["H", "2i", 0.2321, 0.5881, 0.4991], ["H", "2i", 0.243, 0.0383, 0.2978], ["H", "2i", 0.3835, 0.1055, 0.0592], ["H", "2i", 0.3665, 0.7062, 0.73], ["H", "2i", 0.4835, 0.5177, 0.3821], ["F", "2i", 0.294, 0.0404, 0.8014], ["F", "2i", 0.4045, 0.7567, 0.1553]], "relaxed_in": "r²SCAN+rVV10", "before_relaxation": {"source": "a measured one from the Crystallography Open Database", "space_group": "P-1", "cell": {"a": 5.916, "b": 9.127, "c": 11.004, "alpha": 105.54, "beta": 102.48, "gamma": 98.16}, "sites": [["C", "2i", 0.003, 0.3529, 0.1184], ["C", "2i", 0.0094, 0.2542, 0.4864], ["C", "2i", 0.0412, 0.5884, 0.3073], ["C", "2i", 0.0896, 0.2282, 0.0554], ["C", "2i", 0.098, 0.6378, 0.4436], ["C", "2i", 0.1216, 0.344, 0.7618], ["C", "2i", 0.1395, 0.4597, 0.2364], ["C", "2i", 0.1759, 0.1938, 0.5558], ["C", "2i", 0.225, 0.2362, 0.6925], ["C", "2i", 0.3124, 0.2082, 0.1084], ["C", "2i", 0.3312, 0.089, 0.5122], ["C", "2i", 0.3552, 0.0226, 0.3869], ["C", "2i", 0.364, 0.4387, 0.2898], ["C", "2i", 0.4056, 0.1505, 0.7423], ["C", "2i", 0.4501, 0.3142, 0.226], ["C", "2i", 0.475, 0.0666, 0.6216], ["H", "2i", 0.0038, 0.842, 0.0249], ["H", "2i", 0.0306, 0.7771, 0.6064], ["H", "2i", 0.1494, 0.6348, 0.9197], ["H", "2i", 0.1591, 0.3723, 0.8546], ["H", "2i", 0.2137, 0.5966, 0.4906], ["H", "2i", 0.2603, 0.038, 0.3117], ["H", "2i", 0.3698, 0.1229, 0.065], ["H", "2i", 0.3962, 0.6981, 0.737], ["H", "2i", 0.4592, 0.51, 0.3707], ["F", "2i", 0.3098, 0.0448, 0.797], ["F", "2i", 0.4055, 0.7556, 0.1599]]}}, "measured": ["Measured at 200 K: a = 5.916 Å, b = 9.127 Å, c = 11.004 Å, α = 105.54°, β = 102.48° and γ = 98.16° (Marsh, Acta Crystallographica B, 2009; COD 2104562). The relaxed volume is 5.7% smaller. In the measured cell, the relaxed fractional coordinates put every atom but H within 0.13 Å of its measured place, and every H within 0.21 Å. A measured place of H is often rough, above all where it was found with X-rays, which hardly see H and put it too near the atom that it is bonded to."], "notes_on_the_results": {"notes": ["Its volume ends 6% smaller than in the measured structure from which it began. The calculation leaves out thermal and zero-point expansion.", "The strongest bonds, judged by their lengths, form separate C₃₂H₁₈F₄ groups, and the shortest contact between those is H–H at 2.31 Å. Between atoms other than H it is C–C at 3.18 Å.", "No moments survive from a start with parallel spins.", "The band gap is indirect, from the zone-boundary point k = (0, 0.5, 0) to the zone-boundary point k = (−0.5, 0.5, 0.5). The least direct gap lies at the zone-boundary point k = (0, 0.5, 0). Here k is in the reciprocal axes of the conventional cell."]}, "run_times": {"relaxation_and_ground_state": ["The learned potential PET-MAD, first guess at the structure, which DFT may not use (54 atoms): 39 s on 4 vCPUs (AMD EPYC).", "r²SCAN+rVV10 single point (54 atoms, 16 k-points, spin-polarised): 20 s on 16 vCPUs (AMD EPYC).", "r²SCAN+rVV10 relaxation, 3 runs (54 atoms): from 10 s (24 k-points, 2 steps) to 23 s (16 k-points, 13 steps) on 16 vCPUs (AMD EPYC), summing to 53 s.", "r²SCAN+rVV10 single point with band energies, 3 runs (54 atoms, 24 k-points): from 10 s (bands at 15 k-points) to 16 s (bands at 85 k-points) on 16 vCPUs, summing to 40 s.", "Together these used 33 vCPU-minutes."]}}